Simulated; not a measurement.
{"formula": "Ca4Ir6O19", "space_group": "I23", "property": "relaxed structure and formation energy", "method": {"name": "r²SCAN", "program": "Our DFT code, and our DFT code for spin–orbit coupling, in r²SCAN's locally collinear form", "known_error": "On oxides and halides in our tests, it missed measured formation enthalpies by 0.07 eV per atom and volumes by 1% on average. Its competing phases and elements may have used any of our builds. Put on one zero, their energies agreed within 0.13 meV per atom in nine of ten, but about one magnetic run in fifty ended in another state."}, "notes": ["A learned potential took the relaxation's first steps, and DFT finished it. No distortion of lower symmetry was looked for, except any that an order of spins or orbitals brings, so the crystal may be unstable against one.", "The values with spin–orbit coupling rest on a further run, with no atom moved and the spins started along c. All the others leave it out. In our tests on six compounds, our DFT code and VASP differed by 0.01 eV per atom on average in the coupling's effect on the formation energy.", "The hull is built from a list of measured and predicted phases of these elements, in the same method. Most of those were relaxed by a learned potential and then loosely by DFT, which in a few left the potential's cell as it was.", "In our tests the cohesive energies of 22 transition metals missed by 0.4 eV per atom on average, and a compound carries its elements' errors in proportion.", "A label such as O1 counts that element's sites, in the structure's order.", "The formation energy is relative to fcc Ca, fcc Ir and O₂ molecules.", "Our list of phases has no other structure of this formula, so none was compared.", "Without a U, r²SCAN can turn an insulating oxide or halide with moments into a metal.", "The magnetic orders were compared without spin–orbit coupling, which is strong on Ir, and can change which is lowest.", "r²SCAN can give a metal moments that are too large, or that the real one lacks, and can choose the wrong order."], "caution": "Some of these results are doubtful; see the notes after them.", "structure": {"cell": {"a": 9.075}, "sites": [["Ca", "8c", 0.1429, 0.1429, 0.1429], ["Ir", "12e", 0.1645, 0.5, 0], ["O", "2a", 0, 0, 0], ["O", "12d", 0.3574, 0, 0], ["O", "24f", 0.0052, 0.2862, 0.3263]], "relaxed_in": "r²SCAN", "before_relaxation": {"source": "a calculated one from the Alexandria database", "space_group": "I23", "cell": {"a": 9.156}, "sites": [["Ca", "8c", 0.1424, 0.1424, 0.1424], ["Ir", "12e", 0.1641, 0.5, 0], ["O", "2a", 0, 0, 0], ["O", "12d", 0.3581, 0, 0], ["O", "24f", 0.0091, 0.2873, 0.3225]]}}, "values": {"formation_energy_eV_per_atom": -1.523, "energy_above_hull_meV_per_atom": 36, "cohesive_energy_eV_per_atom": 5.15, "band_gap_eV": 0.0, "states_at_fermi_level_per_eV_per_atom": 0.19, "unenhanced_sommerfeld_coefficient_mJ_per_K2_per_mol_of_atoms": 0.45, "density_g_per_cm3": 7.19, "volume_Å3_per_atom": 12.88, "magnetic_order": "antiferromagnetic", "kind_of_order_is_decided_in_this_method": true, "net_moment_μB_per_formula_unit": 0.0, "formation_energy_with_spin_orbit_eV_per_atom": -1.548, "band_gap_with_spin_orbit_eV": 0.0, "states_at_fermi_level_with_spin_orbit_per_eV_per_atom": 0.29, "dimensions_of_bonding": 3, "is_polar": false, "nearest_neighbours_Å": {"Ir–O": 1.93, "Ca–O": 2.25}, "neighbours": {"Ca": "7 O (1 at 2.25, 3 at 2.45 and 3 at 2.67 Å)", "Ir": "6 O (2 at 1.93, 2 at 1.94 and 2 at 1.98 Å) [IrO₆ octahedron, angles 82 to 110°]", "O1": "4 Ca at 2.25 Å", "O2": "2 Ir at 1.98 Å (98° apart) and 2 Ca at 2.67 Å", "O3": "2 Ir at 1.93 and 1.94 Å (122° apart) and 1 Ca at 2.45 Å"}, "shortest_distances_of_other_pairs_Å": {"Ir–Ir": 2.99, "Ca–Ir": 3.5, "Ca–Ca": 3.67}, "lowest_mixture_of_other_formulas": [{"formula": "Ca2Ir2O7", "space_group": "Fd-3m", "share_of_atoms": 0.759, "formation_energy_eV_per_atom": -1.795, "structure_is_from": "Alexandria"}, {"formula": "IrO2", "space_group": "P4_2/mnm", "share_of_atoms": 0.207, "formation_energy_eV_per_atom": -0.949, "structure_is_from": "the Materials Project"}, {"formula": "O2", "space_group": "C2/m", "share_of_atoms": 0.035, "formation_energy_eV_per_atom": -0.028, "structure_is_from": "the Materials Project"}], "energy_above_that_mixture_meV_per_atom": 36}, "notes_on_the_results": {"notes": ["The states at the Fermi level are averaged over about 0.1 eV. Its bands overlap so little that this average may be what gives it most of them, so they and the Sommerfeld coefficient are only rough.", "Through its 7 O, Ca shares edges with 3 Ca and 3 Ir, and corners with 6 Ir. Through its 6 O, Ir shares edges with 2 Ca and 1 Ir, and corners with 4 Ca and 4 Ir (Ir–O–Ir 122°).", "Any gap is under 0.05 eV, as the valence and conduction bands touch or nearly do. They are at most 0.04 eV apart.", "With spin–orbit coupling it has no gap, as the valence and conduction bands overlap by at least 0.05 eV.", "By the formula's charges, its Ir has four 5d electrons, and in an octahedron spin–orbit coupling usually leaves such an ion with no moment (J = 0). So the real crystal may well have no moments on Ir, and no order of them. In our tests K₂OsBr₆ and Ba₂YIrO₆ kept their moments even with the coupling, though both are really non-magnetic (Warzanowski et al., doi:10.1103/PhysRevB.108.125120, 2023; and Hammerath et al., arXiv:1707.06027, 2017).", "Spin–orbit coupling takes its largest spin moment from 0.64 to 0.42 μB.", "The run with the coupling was started afresh, and also from larger moments. The starts ended within 0.1 meV per atom of each other, and the first is given.", "With spin–orbit coupling, Ir's spin density can point many ways within each atom, and r²SCAN has no unique form for that. The run with it takes the locally collinear form, which follows the spin's direction at each point. The gap and Ir's spin can depend strongly on that choice, and on the code. The projected form, which is our DFT code's default and takes only the spin along one axis, tends to give narrower gaps, and the multicollinear form wider ones. None is known to be the most accurate. We haven't tested this form's energies or densities of states against another code."]}, "run_times": {"relaxation_and_ground_state": ["The learned potential PET-MAD, first guess at the structure, which DFT may not use (29 atoms): 11 s on 4 vCPUs (Intel Xeon).", "Our DFT code, r²SCAN single point, 5 runs (29 atoms): from 19 s (5×5×5 k-mesh, light settings) to 26 s (128 k-points, light settings) on 4 vCPUs (AMD EPYC), summing to 1.8 min.", "Our DFT code, r²SCAN single point, 9 runs: from 12 s to 84 s (both of those: 29 atoms, 5×5×5 k-mesh, spin-polarised, light settings) on 16 vCPUs (AMD EPYC), summing to 5.6 min.", "Our DFT code, r²SCAN relaxation, 5 runs (spin-polarised): from 51 s to 71 s (both of those: 29 atoms, 5×5×5 k-mesh, 10 steps) on 16 vCPUs (AMD EPYC), summing to 5.1 min.", "Our DFT code, r²SCAN single point, 3 runs (58 atoms, spin-polarised, light settings): from 2.6 min to 3.0 min (both of those: 64 k-points) on 16 vCPUs (AMD EPYC), summing to 8.5 min.", "Our DFT code, r²SCAN single point with band energies, 2 runs (58 atoms, 128 k-points, spin-polarised): 78 s (bands at 13 k-points) and 1.9 min (bands at 32 k-points) on 16 vCPUs (AMD EPYC).", "Our DFT code, r²SCAN single point with band energies (58 atoms, 32 k-points, bands at 9 k-points, with the density of states on a finer mesh, spin-polarised): 1.9 min on 16 vCPUs (Intel Xeon).", "Our DFT code, r²SCAN+SOC single point with band energies, 2 runs (58 atoms, 32 k-points, bands at 9 k-points, with a search for the band edges over many further k-points, with the density of states on a finer mesh): 37 to 38 min each on 16 vCPUs (Intel Xeon).", "Together these used 27 vCPU-hours."]}}